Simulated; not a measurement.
{"material": "amorphous Tm₂O₃ on monolayer MoSe₂", "family": "amorphous insulators on monolayer channels", "design": {"channel": "MoSe2", "host": "Tm", "guest": null, "share": 0.4, "nitrogen": 0}, "what": "one periodic stack of amorphous Tm₂O₃ and monolayer MoSe₂, with two interfaces", "formula": "Mo12Tm46H8O73Se24", "method": "A stack is periodic, with one perfect trigonal prismatic sheet of 12 formula units between the two faces of a film of the insulator. The film was melted and quenched alone by the learned potential PET-MAD, with every mass set to 25 u, and four hydrogens on each face, which extra anions balance (two H₂O in an oxide). Restraints kept it within 21 Å, the anions apart, and each hydrogen on an anion near its face. That potential, with D3's dispersion, laid the sheet on the film and set the stack's height. Then r²SCAN+rVV10 relaxed its atoms for up to about eight steps at Γ, and r²SCAN at one other k-point lined up the sheet and the film's middle by the potentials at their atoms. The insulator's edges are medians over 6 cells of the glass alone, which PET-MAD quenched and r²SCAN relaxed. They are from PBE0 with 1/ε∞ of exact exchange, in one snapshot of PET-MAD's zero-point and 300 K vibrations. The sheet is cut from the 2H crystal, as r²SCAN+rVV10 relaxes that. Its edges are the free sheet's in HSE06, each moved as spin–orbit coupling moves r²SCAN's. The code is our DFT code, but for the crystal, the spin–orbit shifts and the glass's ε∞, which are VASP's.", "check_against_measurements": {"summary": "This method failed its check, against 20 barriers for holes by photoemission on MoS₂ and WS₂ of one or more layers. A change of insulator was 1.31 eV off (root mean square), where 0.5 was allowed and predicting no change gives 1.28. The values were 1.0 eV off, and the worst, one each of TiO₂ and ZnO, 2.5 eV. Three changes of channel on silica were 0.95 eV off, against 0.57. Six conduction edges by internal photoemission were from 0.4 eV too low to 1.4 eV too high. These figures are from before hydrogen was tethered to the anions in the melt. The channel's gap, which the barrier for electrons subtracts, is unchecked, as are the density, the permittivity and the bonds.", "properties": {}}, "known_limit": "Where our DFT code holds a lanthanide's 4f shell in the core, it uses pslibrary's PAW files with an added f projector. That projector was set by agreement with VASP, so a repeat in VASP isn't wholly independent.", "caveats": ["The barriers rest on the dipoles of the film's faces, which the potential and the assumed amount of hydrogen set, and the standard errors leave that out. The potential feels no long-range field, and nothing keeps a film unpolarised. So a stack's barriers are for the film's middle, between faces whose own can differ by 2 eV. An insulator that is grown on a sheet may meet it quite differently, and its screening of the sheet's gap isn't included.", "A stack has a gap if r²SCAN gives it over 0.3 eV at its one k-point. The others are averaged in, and the mean is unsound if they are the majority.", "The learned potential treated Tm as Lu. DFT has Tm with its 4f shell in the core, so the edges leave out any 4f levels.", "By our own rule, a cell is partly crystallised if its cations' strongest Bragg peak is over half a perfect crystal's. Glassy ones have 0.15 to 0.4 of it, and some lie between.", "The hybrid's gaps of these glasses can miss those of real films by about 2 eV either way. Silica's is 9.9 eV against a measured 8.9 (Afanas'ev and Stesmans, 2000).", "The quick quench leaves defects in some films, such as molecules of water, or silicon with under four anions."], "this_stack": {"electron_barrier_ev": 3.371, "hole_barrier_ev": 0.486, "r2scan_gap_at_one_k_point_ev": 1.194}, "mean_of_all_stacks": {"electron_barrier_ev": 2.892, "hole_barrier_ev": 0.966, "percent_with_a_gap": 100.0}, "partly_crystallised": false, "strongest_bragg_peak_of_the_cations": 0.437, "closest_pair_across_without_hydrogen": {"atoms": "Se–O", "angstrom": 3.2}, "hydrogens_on_no_anion": 0, "oxygens_with_two_or_more_hydrogens": 0, "quench_ps": 15.3, "structure_from_learned_potential": {"lattice_angstrom": [[11.46, 0.0, 0.0], [-5.73, 9.924, 0.0], [0.0, 0.0, 23.65]], "sites_fractional": [["Mo", 0.1784, 0.6737, 0.0587], ["Se", 0.8429, 0.3375, 0.9894], ["Se", 0.8448, 0.3386, 0.1297], ["Mo", 0.3438, 0.0038, 0.0599], ["Se", 0.0099, 0.672, 0.9896], ["Se", 0.0121, 0.6717, 0.1289], ["Mo", 0.1773, 0.1709, 0.0595], ["Se", 0.8446, 0.8392, 0.9904], ["Se", 0.8436, 0.8378, 0.1307], ["Mo", 0.3458, 0.5034, 0.0574], ["Se", 0.0091, 0.1691, 0.99], ["Se", 0.0118, 0.1723, 0.1305], ["Mo", 0.51, 0.8392, 0.0593], ["Se", 0.1756, 0.5033, 0.9895], ["Se", 0.1809, 0.5058, 0.1257], ["Mo", 0.511, 0.3381, 0.0593], ["Se", 0.1772, 0.004, 0.99], ["Se", 0.1782, 0.0054, 0.1298], ["Mo", 0.6782, 0.6719, 0.0596], ["Se", 0.3439, 0.3355, 0.9882], ["Se", 0.3447, 0.3385, 0.1282], ["Mo", 0.8439, 0.005, 0.0608], ["Se", 0.5127, 0.6731, 0.9888], ["Se", 0.5086, 0.6707, 0.1274], ["Mo", 0.6777, 0.1716, 0.0602], ["Se", 0.3445, 0.8393, 0.9888], ["Se", 0.3434, 0.8375, 0.1297], ["Mo", 0.8442, 0.5047, 0.0598], ["Se", 0.5112, 0.1707, 0.9901], ["Se", 0.5103, 0.1713, 0.1298], ["Mo", 0.0109, 0.8386, 0.0603], ["Se", 0.6782, 0.5051, 0.9898], ["Se", 0.6769, 0.505, 0.1298], ["Mo", 0.0091, 0.336, 0.0593], ["Se", 0.6783, 0.0056, 0.9902], ["Se", 0.6758, 0.0046, 0.1302], ["Tm", 0.8558, 0.2622, 0.7878], ["Tm", 0.5931, 0.9767, 0.7534], ["Tm", 0.7665, 0.2463, 0.5354], ["O", 0.7236, 0.8939, 0.4741], ["Tm", 0.0162, 0.2295, 0.5981], ["O", 0.2821, 0.048, 0.5229], ["O", 0.2255, 0.475, 0.7568], ["Tm", 0.8018, 0.7907, 0.4245], ["Tm", 0.8509, 0.7693, 0.6343], ["O", 0.4874, 0.824, 0.5799], ["O", 0.4093, 0.1762, 0.4192], ["Tm", 0.2004, 0.1108, 0.4507], ["O", 0.819, 0.1006, 0.561], ["O", 0.7285, 0.5637, 0.6024], ["O", 0.2407, 0.3157, 0.4335], ["O", 0.0945, 0.2497, 0.683], ["O", 0.7247, 0.804, 0.5776], ["Tm", 0.076, 0.5199, 0.5478], ["Tm", 0.5305, 0.7729, 0.3178], ["O", 0.8706, 0.469, 0.5309], ["Tm", 0.2831, 0.4087, 0.5228], ["O", 0.3577, 0.5948, 0.4709], ["O", 0.8749, 0.8164, 0.338], ["O", 0.8043, 0.7835, 0.721], ["O", 0.6904, 0.9717, 0.2873], ["Tm", 0.8072, 0.4427, 0.6478], ["O", 0.6201, 0.3674, 0.692], ["O", 0.5895, 0.6577, 0.2548], ["O", 0.46, 0.5633, 0.5746], ["O", 0.0021, 0.933, 0.4643], ["Tm", 0.3042, 0.3075, 0.7206], ["Tm", 0.5535, 0.7272, 0.5166], ["Tm", 0.1809, 0.4183, 0.3034], ["Tm", 0.6845, 0.9498, 0.627], ["Tm", 0.1893, 0.0552, 0.6032], ["O", 0.18, 0.0107, 0.3699], ["Tm", 0.7069, 0.6069, 0.311], ["O", 0.1246, 0.7517, 0.7651], ["O", 0.014, 0.9062, 0.8023], ["O", 0.0743, 0.9997, 0.2652], ["O", 0.9078, 0.6423, 0.2625], ["Tm", 0.6008, 0.3058, 0.3701], ["O", 0.2823, 0.8606, 0.4592], ["O", 0.9427, 0.6527, 0.6718], ["Tm", 0.0153, 0.2653, 0.4174], ["Tm", 0.2501, 0.1562, 0.2998], ["O", 0.5254, 0.4299, 0.3426], ["O", 0.1176, 0.1564, 0.5446], ["O", 0.5179, 0.7618, 0.8004], ["O", 0.3939, 0.1741, 0.744], ["Tm", 0.9069, 0.458, 0.2962], ["O", 0.8755, 0.6612, 0.4616], ["Tm", 0.5167, 0.4302, 0.616], ["O", 0.592, 0.1124, 0.3663], ["Tm", 0.2304, 0.9814, 0.7696], ["Tm", 0.0951, 0.4416, 0.6874], ["Tm", 0.0634, 0.8388, 0.3134], ["Tm", 0.2642, 0.6838, 0.4099], ["O", 0.2783, 0.5966, 0.8569], ["O", 0.9343, 0.3649, 0.6135], ["Tm", 0.4474, 0.5114, 0.4053], ["O", 0.3294, 0.9753, 0.6251], ["O", 0.0893, 0.6065, 0.4639], ["O", 0.6159, 0.276, 0.5856], ["Tm", 0.1574, 0.7855, 0.6594], ["O", 0.0622, 0.4559, 0.2454], ["Tm", 0.707, 0.5228, 0.5129], ["O", 0.5675, 0.8037, 0.694], ["O", 0.2033, 0.7785, 0.3436], ["Tm", 0.5811, 0.3425, 0.7803], ["O", 0.4632, 0.5177, 0.6862], ["O", 0.063, 0.3468, 0.507], ["O", 0.5695, 0.0683, 0.5029], ["Tm", 0.8986, 0.9658, 0.5349], ["Tm", 0.4873, 0.2086, 0.5031], ["O", 0.0842, 0.2157, 0.328], ["Tm", 0.3634, 0.981, 0.3786], ["O", 0.4038, 0.092, 0.2938], ["O", 0.9139, 0.4118, 0.7263], ["Tm", 0.9037, 0.0174, 0.3097], ["O", 0.8277, 0.2514, 0.4471], ["Tm", 0.9794, 0.0435, 0.729], ["O", 0.0123, 0.3179, 0.8526], ["O", 0.8019, 0.5032, 0.3593], ["O", 0.2024, 0.463, 0.6028], ["Tm", 0.4047, 0.6506, 0.6409], ["O", 0.3474, 0.2393, 0.6388], ["O", 0.4768, 0.8547, 0.3887], ["Tm", 0.4921, 0.155, 0.6646], ["Tm", 0.5939, 0.6425, 0.7528], ["O", 0.6238, 0.6973, 0.366], ["O", 0.618, 0.6139, 0.4654], ["Tm", 0.6774, 0.0345, 0.4271], ["O", 0.6556, 0.2019, 0.7968], ["O", 0.3417, 0.5817, 0.347], ["O", 0.3089, 0.3561, 0.2619], ["O", 0.7189, 0.5569, 0.7885], ["O", 0.1577, 0.1873, 0.7846], ["O", 0.2395, 0.6614, 0.6835], ["O", 0.1702, 0.7337, 0.57], ["O", 0.6224, 0.0727, 0.6726], ["O", 0.4306, 0.4198, 0.7963], ["O", 0.8191, 0.0739, 0.7589], ["O", 0.3854, 0.9183, 0.7651], ["O", 0.8686, 0.0597, 0.3922], ["Tm", 0.9132, 0.698, 0.7605], ["O", 0.1211, 0.9561, 0.6927], ["Tm", 0.2801, 0.7011, 0.7756], ["O", 0.6661, 0.359, 0.4573], ["Tm", 0.0754, 0.7904, 0.4968], ["O", 0.0242, 0.4284, 0.3642], ["Tm", 0.3734, 0.9088, 0.5439], ["Tm", 0.8924, 0.4736, 0.435], ["O", 0.9148, 0.0069, 0.6378], ["O", 0.7172, 0.3012, 0.2809], ["O", 0.0121, 0.8607, 0.574], ["O", 0.4564, 0.3681, 0.5252], ["Tm", 0.2315, 0.3841, 0.8304], ["Tm", 0.5965, 0.0996, 0.2784], ["H", 0.9208, 0.6569, 0.2221], ["H", 0.4033, 0.4228, 0.2595], ["H", 0.0774, 0.4644, 0.2052], ["H", 0.5883, 0.6651, 0.2143], ["H", 0.9955, 0.9341, 0.8378], ["H", 0.9913, 0.3209, 0.8917], ["H", 0.2615, 0.6163, 0.8945], ["H", 0.4911, 0.7366, 0.8393]]}, "structure_after_r2scan": {"lattice_angstrom": [[11.46, 0.0, 0.0], [-5.73, 9.924, 0.0], [0.0, 0.0, 23.65]], "sites_fractional": [["Mo", 0.1923, 0.61, 0.0487], ["Se", 0.8565, 0.2753, 0.9795], ["Se", 0.8582, 0.2769, 0.1204], ["Mo", 0.3577, 0.9439, 0.0501], ["Se", 0.0242, 0.6096, 0.9787], ["Se", 0.0249, 0.6105, 0.1186], ["Mo", 0.191, 0.11, 0.0497], ["Se", 0.8586, 0.7777, 0.9784], ["Se", 0.8577, 0.7764, 0.1193], ["Mo", 0.3586, 0.4423, 0.0489], ["Se", 0.0245, 0.11, 0.9789], ["Se", 0.0241, 0.1099, 0.1202], ["Mo", 0.5247, 0.777, 0.0488], ["Se", 0.191, 0.4405, 0.9792], ["Se", 0.1923, 0.4424, 0.1189], ["Mo", 0.5247, 0.2767, 0.0498], ["Se", 0.1921, 0.9443, 0.979], ["Se", 0.1903, 0.9434, 0.1202], ["Mo", 0.6918, 0.6101, 0.0484], ["Se", 0.3581, 0.2753, 0.9789], ["Se", 0.358, 0.2766, 0.12], ["Mo", 0.8582, 0.9436, 0.0493], ["Se", 0.5247, 0.6101, 0.9781], ["Se", 0.5248, 0.6095, 0.118], ["Mo", 0.6912, 0.1101, 0.05], ["Se", 0.359, 0.7794, 0.9793], ["Se", 0.358, 0.776, 0.1198], ["Mo", 0.8573, 0.4425, 0.0493], ["Se", 0.5246, 0.1099, 0.9796], ["Se", 0.5249, 0.1103, 0.1208], ["Mo", 0.025, 0.7776, 0.0489], ["Se", 0.6909, 0.4422, 0.9787], ["Se", 0.6917, 0.4444, 0.1197], ["Mo", 0.0236, 0.2755, 0.0495], ["Se", 0.6918, 0.9445, 0.979], ["Se", 0.6909, 0.9427, 0.1199], ["Tm", 0.8459, 0.2739, 0.7922], ["Tm", 0.5843, 0.9858, 0.7583], ["Tm", 0.7632, 0.2625, 0.5399], ["O", 0.7214, 0.9124, 0.4776], ["Tm", 0.0124, 0.2451, 0.6023], ["O", 0.2756, 0.0614, 0.5256], ["O", 0.2247, 0.4961, 0.7597], ["Tm", 0.7994, 0.8098, 0.4265], ["Tm", 0.8468, 0.7841, 0.6395], ["O", 0.4846, 0.8415, 0.5856], ["O", 0.4029, 0.1872, 0.424], ["Tm", 0.1957, 0.1261, 0.454], ["O", 0.8138, 0.1152, 0.5663], ["O", 0.7252, 0.5779, 0.6072], ["O", 0.239, 0.3334, 0.4357], ["O", 0.086, 0.2651, 0.6886], ["O", 0.7209, 0.8194, 0.5819], ["Tm", 0.0695, 0.5338, 0.5495], ["Tm", 0.5268, 0.7876, 0.3197], ["O", 0.8656, 0.4847, 0.5313], ["Tm", 0.2797, 0.4252, 0.5269], ["O", 0.3553, 0.6131, 0.4737], ["O", 0.8731, 0.8313, 0.3389], ["O", 0.7989, 0.8025, 0.7264], ["O", 0.6897, 0.9838, 0.2874], ["Tm", 0.8001, 0.4567, 0.6543], ["O", 0.6121, 0.3813, 0.6982], ["O", 0.5882, 0.6738, 0.2546], ["O", 0.4535, 0.5803, 0.5791], ["O", 0.9982, 0.9474, 0.4677], ["Tm", 0.2963, 0.3256, 0.7246], ["Tm", 0.5509, 0.745, 0.5212], ["Tm", 0.1822, 0.4372, 0.304], ["Tm", 0.6792, 0.9644, 0.6323], ["Tm", 0.1844, 0.0723, 0.6064], ["O", 0.1778, 0.0263, 0.3708], ["Tm", 0.703, 0.6211, 0.3132], ["O", 0.1162, 0.7667, 0.7837], ["O", 0.0074, 0.9299, 0.8072], ["O", 0.0793, 0.0174, 0.2649], ["O", 0.9029, 0.6563, 0.2613], ["Tm", 0.5828, 0.3166, 0.3763], ["O", 0.2785, 0.8745, 0.4604], ["O", 0.9389, 0.6694, 0.6794], ["Tm", 0.0144, 0.2832, 0.4201], ["Tm", 0.2508, 0.1776, 0.3021], ["O", 0.5165, 0.4458, 0.3437], ["O", 0.1141, 0.1724, 0.5469], ["O", 0.506, 0.7783, 0.8082], ["O", 0.3851, 0.1925, 0.7512], ["Tm", 0.9076, 0.4711, 0.2926], ["O", 0.871, 0.6752, 0.4595], ["Tm", 0.512, 0.4463, 0.6207], ["O", 0.6049, 0.142, 0.3665], ["Tm", 0.2232, 0.9953, 0.7754], ["Tm", 0.0866, 0.4577, 0.6915], ["Tm", 0.0639, 0.8563, 0.3146], ["Tm", 0.2599, 0.6979, 0.4128], ["O", 0.26, 0.6145, 0.8632], ["O", 0.9273, 0.3807, 0.6165], ["Tm", 0.4441, 0.5286, 0.4095], ["O", 0.3261, 0.9934, 0.6262], ["O", 0.0823, 0.6191, 0.4643], ["O", 0.6102, 0.29, 0.591], ["Tm", 0.1511, 0.8032, 0.6573], ["O", 0.0863, 0.5013, 0.2433], ["Tm", 0.7061, 0.5422, 0.5162], ["O", 0.5582, 0.8168, 0.7006], ["O", 0.2057, 0.7983, 0.3444], ["Tm", 0.5731, 0.3598, 0.7866], ["O", 0.4568, 0.5335, 0.6911], ["O", 0.0612, 0.3627, 0.5098], ["O", 0.5667, 0.085, 0.5046], ["Tm", 0.8944, 0.9812, 0.5388], ["Tm", 0.4827, 0.2248, 0.5097], ["O", 0.086, 0.2323, 0.3283], ["Tm", 0.3629, 0.9964, 0.381], ["O", 0.4144, 0.1254, 0.2982], ["O", 0.9036, 0.4236, 0.7307], ["Tm", 0.9035, 0.0339, 0.3121], ["O", 0.8267, 0.2683, 0.4505], ["Tm", 0.9718, 0.0583, 0.733], ["O", 0.0055, 0.343, 0.8575], ["O", 0.7874, 0.4991, 0.3546], ["O", 0.1952, 0.4774, 0.6076], ["Tm", 0.3947, 0.664, 0.6455], ["O", 0.3412, 0.2544, 0.6445], ["O", 0.4769, 0.8773, 0.3885], ["Tm", 0.4843, 0.1665, 0.6718], ["Tm", 0.5847, 0.6596, 0.7584], ["O", 0.621, 0.7131, 0.3674], ["O", 0.6166, 0.6343, 0.4681], ["Tm", 0.6765, 0.0535, 0.4304], ["O", 0.6463, 0.2168, 0.8039], ["O", 0.3403, 0.5983, 0.3494], ["O", 0.3056, 0.3731, 0.257], ["O", 0.7123, 0.576, 0.7949], ["O", 0.1476, 0.2107, 0.7911], ["O", 0.2264, 0.6786, 0.688], ["O", 0.169, 0.749, 0.5705], ["O", 0.6183, 0.0874, 0.6791], ["O", 0.4253, 0.4417, 0.8022], ["O", 0.81, 0.0846, 0.7647], ["O", 0.3767, 0.9351, 0.7628], ["O", 0.8675, 0.0754, 0.3939], ["Tm", 0.9084, 0.7178, 0.7674], ["O", 0.1171, 0.9677, 0.6978], ["Tm", 0.2704, 0.7182, 0.7792], ["O", 0.6586, 0.3759, 0.4605], ["Tm", 0.0705, 0.8049, 0.4984], ["O", 0.0228, 0.4419, 0.3625], ["Tm", 0.3703, 0.924, 0.5462], ["Tm", 0.8842, 0.486, 0.4349], ["O", 0.9167, 0.0221, 0.6409], ["O", 0.7492, 0.3049, 0.2586], ["O", 0.01, 0.8713, 0.5786], ["O", 0.4532, 0.3865, 0.5291], ["Tm", 0.226, 0.4043, 0.834], ["Tm", 0.6034, 0.118, 0.28], ["H", 0.9107, 0.6774, 0.2215], ["H", 0.4007, 0.4387, 0.2571], ["H", 0.1093, 0.525, 0.2044], ["H", 0.5896, 0.6851, 0.2144], ["H", 0.9938, 0.9716, 0.8398], ["H", 0.0074, 0.4087, 0.8835], ["H", 0.2081, 0.6226, 0.8932], ["H", 0.4832, 0.7567, 0.8476]]}, "definitions": "The barrier for holes is the channel's valence edge less the insulator's, and that for electrons is the insulator's conduction edge less the channel's. By our own rule, the glass's valence edge passes over one filled level for every 20 anions, which in oxides usually puts it 0.2 to 0.7 eV under the highest, and with nitrogen can put it further. Its conduction edge passes over up to as many empty levels that are spread over fewer than ten atoms.", "run_times": ["r²SCAN and HSE06 on the channel in our DFT code, 2 runs (3 to 12 atoms): 10 to 58 s each on 16 vCPUs (AMD EPYC).", "melt, quench and vibrations of the glass with PET-MAD, 6 runs (100 atoms): 1,040 to 2,305 s each on 4 vCPUs (AMD EPYC, Intel Xeon).", "r²SCAN relaxation of the glass in our DFT code, 6 runs (100 atoms): 101 to 878 s each on 16 vCPUs (AMD EPYC, Intel Xeon).", "levels of the glass in our DFT code, once with HSE06 and twice with dielectric-dependent PBE0, 6 runs (100 atoms): 205 to 472 s each on 16 vCPUs (AMD EPYC, Intel Xeon).", "melt and quench of the film with PET-MAD, 16 runs (127 atoms): 1,389 to 2,762 s each on 4 vCPUs (AMD EPYC).", "relaxation of the sheet on the film with PET-MAD and D3, 16 runs (163 atoms): 242 to 741 s each on 4 vCPUs (AMD EPYC, Intel Xeon).", "r²SCAN+rVV10 relaxation of the stack in our DFT code, 16 runs (163 atoms): 78 to 341 s each on 16 vCPUs (AMD EPYC, Intel Xeon)."]}